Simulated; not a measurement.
{"formula": "Sr4Ta2O9", "space_group": "P6_3/m", "property": "Seebeck coefficient against doping and temperature", "of": {"carriers": "holes"}, "method": {"name": "Boltzmann equation at a constant relaxation time, on HSE06's bands with spin–orbit coupling, as our own script fitted them to its levels and r²SCAN's", "program": "The DFT code and BoltzTraP2 26.3.1", "known_error": "In our only tests with gaps over 1 eV in r²SCAN, on three oxides and TiCoSb, whose gaps reach 2.2 eV, it fell short of all 14 measured coefficients, typically by a third. Our checks add no k-points between the lines that a note describes, so a value can occasionally be off by several times what they show, above all where many bands cross near an edge, as in a supercell."}, "notes": ["Each mass is that of one parabolic band with as many holes and the same conductivity or Seebeck coefficient.", "The values without an axis are for grains of all orientations side by side.", "While one sign of carrier conducts, the coefficient depends on how the relaxation time changes with energy, and not on its length. The second set of values has scattering in proportion to the density of states, which in doped crystals missed measurements by more, nearly always falling short, and sometimes had the wrong sign.", "Doping only moves the Fermi level in the static crystal's bands, which is crude at 10²¹ per cm³. Phonon drag and polarons are left out, and whether the crystal can be so doped or so heated isn't calculated.", "The remaining notes are on the crystal's structure and ground state.", "In a wide-gap oxide of Ti, V, Nb, Ta, Mo or W, the gap in r²SCAN is typically 0 to 15% below the measured edge of absorption, by our tests."], "caution": "Some of these results are doubtful; see the notes after them.", "values": {"net_doping_per_cm3": [1e+18, 1e+19, 1e+20, 1e+21], "seebeck_coefficient_microvolt_per_K": {"300 K": [749, 551, 353, 156], "600 K": [802, 604, 405, 206], "900 K": [840, 641, 443, 245]}, "seebeck_coefficient_with_scattering_by_density_of_states_microvolt_per_K": {"300 K": [706, 507, 310, 122], "600 K": [780, 581, 383, 186], "900 K": [821, 622, 424, 227]}, "seebeck_coefficient_by_axis_microvolt_per_K": {"a": {"300 K": [752, 554, 355, 158], "600 K": [801, 603, 404, 205], "900 K": [836, 638, 440, 241]}, "c": {"300 K": [null, null, null, null], "600 K": [null, null, null, null], "900 K": [null, null, null, null]}}, "conductivity_over_relaxation_time_1e18_per_ohm_m_s": {"300 K": [0.0048, 0.048, 0.48, 4.1], "600 K": [0.0027, 0.027, 0.27, 2.4], "900 K": [0.0018, 0.018, 0.18, 1.7]}, "conductivity_over_relaxation_time_by_axis_1e18_per_ohm_m_s": {"a": {"300 K": [0.0063, 0.063, 0.62, 5.4], "600 K": [0.0035, 0.035, 0.35, 3.2], "900 K": [0.0024, 0.024, 0.24, 2.2]}, "c": {"300 K": [null, null, null, null], "600 K": [null, null, null, null], "900 K": [null, null, null, null]}}, "fermi_level_below_the_valence_band_top_eV": {"300 K": [-0.17, -0.11, -0.05, 0.01], "600 K": [-0.4, -0.28, -0.16, -0.04], "900 K": [-0.65, -0.47, -0.29, -0.11]}, "conductivity_mass_in_electron_masses": {"300 K": [5.8, 5.8, 5.9, 6.8], "600 K": [10, 10, 11, 12], "900 K": [15, 15, 16, 17]}, "seebeck_mass_in_electron_masses": {"300 K": [7.2, 7.2, 7.2, 6.4], "600 K": [5.5, 5.5, 5.4, 5.1], "900 K": [4.9, 4.9, 4.9, 4.7]}, "highest_power_factor_over_relaxation_time_1e10_W_per_m_K2_s": {"300 K": 10, "600 K": 10, "900 K": 10}, "doping_at_that_power_factor_per_cm3": {"300 K": 7e+20, "600 K": 1e+21, "900 K": 1e+21}, "seebeck_coefficient_at_that_power_factor_microvolt_per_K": {"300 K": 192, "600 K": 206, "900 K": 245}, "gap_of_these_bands_eV": 5.88}, "structure": {"cell": {"a": 5.886, "c": 15.69}, "sites": [["Sr", "2a", 0, 0, 0.25], ["Sr", "2b", 0, 0, 0], ["Sr", "4f", "1/3", "2/3", 0.1374], ["Ta", "4f", "1/3", "2/3", 0.6548], ["O", "6h", 0.4496, 0.04, 0.25], ["O", "12i", 0.0823, 0.3505, 0.6029]], "relaxed_in": "r²SCAN", "starting_structure": "a calculated one from the Materials Project"}, "ground_state": {"method": "r²SCAN", "program": "dft", "energy_above_hull_meV_per_atom": 7, "magnetic_order": "none"}, "notes_on_the_results": {"notes": ["The holes are so heavy that they may hop rather than move in bands, which the calculation assumes.", "The bands are r²SCAN's, corrected by a fit to HSE06's own levels at 35 k-points. Near the edges the fit misses a point that is left out of it by about 5 meV, on average.", "The bands have a gap of 5.88 eV, against a gap of 4.85 eV in r²SCAN with spin–orbit coupling.", "The sums count the calculated bands' states within 1.2 eV of the band edges, with BoltzTraP2's limit on the Fermi function's argument (fd._FD_XMAX) set to 60. For the second set, our script finds the mean squared velocity at each energy in bins of 0.005 meV, on up to eight randomly shifted k-meshes.", "BoltzTraP2 interpolated the bands from 635 k-points that symmetry leaves distinct, and misses further points near the edges by about 3 meV. The crystal's lattice planes lie up to 15.7 Å apart, so each k-point near a band edge was put on a line of 16 across the zone, at right angles to those planes. As a check, the sums were repeated with lines of half as many, and with a Fourier series that is smoother from one line to the next, each time with other random shifts. That changes the given tables of Seebeck coefficients and conductivities by 4% or less, with a coefficient's size taken as at least 86 μV/K and at most 500. Any that it changes by over 5%, or doesn't give, is null, as is an axis's coefficient wherever its conductivity is. So is any mass or power factor that rests on one, or itself changes by over 10%, or whose best doping isn't settled.", "The highest power factor is sought among the dopings of 10¹⁷ to 10²¹ per cm³ that give the coefficient the carriers' own sign, and leave the Fermi level within 0.5 eV of the gap. At 600 and 900 K it is still rising at one of those limits.", "The remaining notes are on the crystal's structure and ground state.", "The crystal's relaxation began in space group P-1 with 30 atoms in the primitive cell, and ended within 0.03 Å of the higher symmetry of space group P6_3/m.", "The crystal lies 7 meV per atom above another structure of this formula, one from Alexandria in space group P2_1/c."]}, "run_times": {"this_property": ["r²SCAN+SOC single point with band energies, 4 runs (30 atoms, 24 k-points): from 21 s (bands at 20 k-points) to 2.5 min (bands at 61 k-points) on 16 vCPUs, summing to 5.6 min.", "Gaussian-process model of a hybrid's correction to the bands, 3 runs: 1 to 2 s each on 4 vCPUs (AMD EPYC), summing to 4 s.", "HSE06+SOC single point with band energies, 5 runs (30 atoms, 9 k-points, bands at 6 k-points, light settings): 1.9 to 4.6 min each on 32 vCPUs (Intel Xeon), summing to 17 min.", "r²SCAN+SOC single point with band energies, 9 runs (30 atoms, 24 k-points): from 62 s to 3.5 min (both of those: bands at 60 k-points) on 16 vCPUs (Intel Xeon), summing to 17 min.", "BoltzTraP2, band interpolation and Boltzmann transport, 3 runs (30 atoms, 33 bands): from 24 s (319 irreducible k-points) to 89 s (635 irreducible k-points) on 4 vCPUs (AMD EPYC), summing to 3.0 min.", "Together these used 15 vCPU-hours."]}}